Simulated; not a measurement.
{"formula": "VO(PO4)", "space_group": "P4/n", "property": "vacancy", "of": {"defect": "O vacancy", "site": ["O", "2c", 0.25, 0.25, 0.667], "charge": 0}, "method": {"name": "r²SCAN+rVV10 supercell, relaxed in a fixed cell", "program": "dft", "known_error": "In 25 pure metals the vacancy's energy was 0.3 eV from the measured one on average and up to 1.1 eV off, and O's in twelve oxides 0.8 eV and up to 1.9; no alloy or metallic compound was checked, and of magnetic compounds only two oxides, whose O vacancies were 0.3 and 0.9 eV too high."}, "notes": ["It is in a supercell of 112 atoms that repeats every 12.0 Å.", "In the compound the chemical potential of O is at most its element's, and wherever it is lower, the vacancy costs less by as much.", "Only the neutral defect was calculated, though in a crystal with a gap a charged one may cost less.", "An element's sites are numbered in the order in which the structure lists them.", "The remaining notes are on the crystal's structure and ground state.", "In our tests on thirteen oxides of pentavalent V, the gap in r²SCAN was from 13% narrower than the measured one to 30% wider, and more often wider."], "caution": "Some of these results are doubtful; see the notes after them.", "values": {"formation_energy_with_its_atom_put_in_its_element_eV": 3.58, "the_same_with_no_atom_moved_eV": 3.64, "element_as": "O₂ molecules", "change_of_net_moment_muB": 2.0}, "structure": {"origin_choice": 2, "cell": {"a": 6.006, "c": 4.243}, "sites": [["V", "2c", 0.25, 0.25, 0.2957], ["P", "2a", 0.25, 0.75, 0], ["O", "2c", 0.25, 0.25, 0.667], ["O", "8g", 0.05, 0.6961, 0.7903]], "relaxed_in": "r²SCAN+rVV10", "starting_structure": "a calculated one from the Materials Project"}, "ground_state": {"method": "r²SCAN+rVV10", "program": "dft", "energy_above_hull_meV_per_atom": 0, "magnetic_order": "none"}, "notes_on_the_results": {"notes": ["Those differ slightly, which adds to the error of any difference between the runs, and can by itself fail a check.", "Of the sites that DFT relaxed, the cheapest is O1. The energy with no atom moved is rough, since it adds the gain by relaxing as found on the relaxation's coarser k-points.", "Relaxing moves the nearest atom, V, by 0.31 Å outwards.", "The crystal's gap in r²SCAN+rVV10 is 2.33 eV, and the vacancy leaves 2.0 electrons in levels about 0.2 eV under the conduction band. Further filled levels lie up to about 0.2 eV above the valence band. In so small a cell, the vacancy's energy can lie 0.5 eV from a lone one's.", "The final run's finer k-points lowered the vacancy's energy by 0.26 eV, which is included. A learned potential (PET-OMat) gave DFT its first guess, and found no other low minimum by pushing the atoms around this vacancy. From the undistorted crystal, DFT reached the same energy. A further site was relaxed only with that potential, which puts O2 higher, though it can misrank them."]}, "run_times": {"this_property": ["The learned potential PET-OMat, relaxations of a supercell with a vacancy (111 atoms, 2 defect positions): 2.4 min on 16 vCPUs (AMD EPYC).", "r²SCAN+rVV10 relaxation in a fixed cell, 3 runs (2×2×2 k-mesh): from 17 s (112 atoms, 5 steps) to 61 s (111 atoms, 5 steps) on 16 vCPUs, summing to 2.2 min.", "r²SCAN+rVV10 single point, 4 runs (111 atoms, 2×2×2 k-mesh, spin-polarised): 3.6 to 4.7 min each on 16 vCPUs (Intel Xeon), summing to 16 min.", "r²SCAN+rVV10 relaxation in a fixed cell, 2 runs (111 atoms, 2×2×2 k-mesh, spin-polarised, 7 steps): 5.4 to 6.1 min each on 16 vCPUs (AMD EPYC).", "r²SCAN+rVV10 single point, 2 runs (14 atoms): 11 s (64 k-points) and 13 s (128 k-points) on 4 vCPUs (Intel Xeon).", "r²SCAN+rVV10 single point, 2 runs (111 atoms, spin-polarised): 30 s (2×2×2 k-mesh) and 35 s (16 k-points) on 16 vCPUs (AMD EPYC).", "Together these used 8.9 vCPU-hours.", "Its runs, timed or not, include those on the perfect crystal, but not any shared ones behind its element's energy."]}}